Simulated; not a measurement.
{"formula": "Pd6ZnAs2", "space_group": "C2/m", "property": "relaxed structure and formation energy", "method": {"name": "r²SCAN", "program": "dft", "known_error": "On compounds other than oxides and halides in our tests, it missed measured formation enthalpies by 0.06 eV per atom and volumes by 1.6% on average. Its competing phases and elements may have used any of our builds. Put on one zero, their energies agreed within 0.13 meV per atom in nine of ten, but about one magnetic run in fifty ended in another state."}, "notes": ["A learned potential took the relaxation's first steps, and DFT finished it. No distortion of lower symmetry was looked for, except any that an order of spins or orbitals brings, so the crystal may be unstable against one.", "The hull is built from a list of measured and predicted phases of these elements, in the same method. Most of those were relaxed by a learned potential and then loosely by DFT, which in a few left the potential's cell as it was.", "In our tests the cohesive energies of 22 transition metals missed by 0.4 eV per atom on average, and a compound carries its elements' errors in proportion.", "The states at the Fermi level are averaged over about 0.1 eV.", "A label such as Pd1 counts that element's sites, in the structure's order.", "The formation energy is relative to fcc Pd (ferromagnetic in r²SCAN, unlike the real metal; the moments lower that metal by about 10 meV per Pd atom), hcp Zn and black As (not its usual form).", "Our list of phases has no other structure of this formula, so none was compared."], "structure": {"cell": {"a": 13.161, "b": 4.311, "c": 5.162, "beta": 112.01}, "sites": [["Pd", "4i", 0.1139, 0, 0.5393], ["Pd", "4i", 0.2181, 0, 0.1415], ["Pd", "4i", 0.4449, 0, 0.1956], ["Zn", "2a", 0, 0, 0], ["As", "4i", 0.349, 0, 0.6699]], "relaxed_in": "r²SCAN", "before_relaxation": {"source": "a calculated one from the Alexandria database", "space_group": "C2/m", "cell": {"a": 13.048, "b": 4.379, "c": 5.267, "beta": 112.73}, "sites": [["Pd", "4i", 0.1161, 0, 0.5406], ["Pd", "4i", 0.2184, 0, 0.1353], ["Pd", "4i", 0.449, 0, 0.2025], ["Zn", "2a", 0, 0, 0], ["As", "4i", 0.341, 0, 0.6755]]}}, "values": {"formation_energy_eV_per_atom": -0.309, "energy_above_hull_meV_per_atom": 116, "cohesive_energy_eV_per_atom": 3.84, "band_gap_eV": 0.0, "states_at_fermi_level_per_eV_per_atom": 0.41, "unenhanced_sommerfeld_coefficient_mJ_per_K2_per_mol_of_atoms": 0.96, "density_g_per_cm3": 10.44, "volume_Å3_per_atom": 15.08, "magnetic_order": "none", "dimensions_of_bonding": 3, "is_polar": false, "nearest_neighbours_Å": {"Pd–As": 2.53, "Pd–Zn": 2.6}, "neighbours": {"Pd1": "3 As (2 at 2.54 and 1 at 2.91 Å), 1 Zn at 2.62 Å and 9 Pd at 2.81 to 3.13 Å", "Pd2": "3 As (1 at 2.62 and 2 at 2.65 Å), 1 Zn at 2.68 Å and 9 Pd at 2.87 to 3.09 Å [1 more As at 3.47 Å]", "Pd3": "3 As (2 at 2.53 and 1 at 3.15 Å), 2 Zn at 2.60 Å and 9 Pd at 2.81 to 3.13 Å", "Zn": "8 Pd (4 at 2.60, 2 at 2.62 and 2 at 2.68 Å) and 4 As at 2.99 Å", "As": "9 Pd at 2.53 to 3.15 Å and 2 Zn at 2.99 Å"}, "lowest_mixture_of_other_formulas": [{"formula": "Pd5As2", "space_group": "P6_3", "share_of_atoms": 0.778, "formation_energy_eV_per_atom": -0.376, "structure_is_by_analogy": true}, {"formula": "PdZn", "space_group": "P4/mmm", "share_of_atoms": 0.222, "formation_energy_eV_per_atom": -0.596, "structure_is_from": "the Materials Project"}], "energy_above_that_mixture_meV_per_atom": 116}, "notes_on_the_results": {"notes": ["Through their 3 As, Pd1 and Pd2 each share a face with 1 Pd, edges with 4 Pd and 1 Zn, and corners with 13 Pd (Pd–As–Pd 58 to 178°) and 4 Zn. Through its 3 As, Pd3 shares edges with 2 Pd and 2 Zn, and corners with 20 Pd (Pd–As–Pd 58 to 178°) and 2 Zn. Through its 4 As, Zn shares edges with 8 Pd and 2 Zn, and corners with 20 Pd.", "No lower state came from starting with parallel spins."]}, "run_times": {"relaxation_and_ground_state": ["The learned potential PET-MAD, first guess at the structure, which DFT may not use (9 atoms): 16 s on 4 vCPUs (AMD EPYC).", "r²SCAN single point, 2 runs (9 atoms): 22 s (72 k-points, spin-polarised) and 22 s (243 k-points, light settings) on 4 vCPUs (Intel Xeon).", "r²SCAN single point, 3 runs (9 atoms): from 6 s to 18 s (both of those: 243 k-points, spin-polarised, light settings) on 16 vCPUs, summing to 32 s.", "r²SCAN relaxation (9 atoms, 315 k-points, 7 steps): 12 s on 16 vCPUs (AMD EPYC).", "r²SCAN single point with band energies (9 atoms, 320 k-points, bands at 468 k-points): 21 s on 16 vCPUs (Intel Xeon).", "Together these used 21 vCPU-minutes."]}}